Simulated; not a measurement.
{"formula": "AlTaO4", "space_group": "I4_1/a", "property": "lattice thermal conductivity", "of": {"temperature_K": 600}, "method": {"name": "the phonons' Boltzmann equation with three-phonon, four-phonon and isotope scattering, and wave-like tunnelling between branches, on forces from r²SCAN", "program": "The DFT code, phono3py 4.13 and FourPhonon 1.3, with our own scripts for the force constants", "known_error": "In our test of r²SCAN near 300 K on 44 crystals that are bonded in three dimensions, it lay typically 13% above single crystals' measured values and 50% above polycrystals', and one in ten was off by a factor of 2."}, "notes": ["The crystal is taken as perfectly ordered, and any mixing of its elements on one kind of site, as in a solid solution, would usually lower the conductivity, and greatly if their masses differ widely.", "The conductivity is a mean over directions, for the perfect lattice as it is at 0 K, whether or not that survives to this temperature.", "The force constants were fitted to the forces in 118 randomly displaced supercells, with Born charges found by perturbation theory with r²SCAN.", "The strongest bonds set the cubic forces' share, which says little of a loosely held atom.", "The carriers' medians are weighted by the heat that each mode carries, and that of the free path needn't be the product of the other two. These medians follow whichever modes still carry the heat, so more scattering can raise them.", "Branches are counted from the lowest at each wavevector.", "The phonons' mesh has 810 wavevectors, and a listed mode's share of the heat is that of all its equivalent wavevectors together. The modes nearest Γ also stand for the longer waves that the mesh misses, so their shares, and those of the lowest frequencies, depend on the mesh.", "Tunnelling between branches is in the conductivity, and is left out of the shares of the heat and of the medians.", "Wavevectors q are in the reciprocal axes of the conventional cell.", "The values leave out spin–orbit coupling.", "The remaining notes are on the crystal's structure and ground state.", "In a wide-gap oxide of Ti, V, Nb, Ta, Mo or W, the gap in r²SCAN is typically 0 to 15% below the measured edge of absorption, by our tests."], "structure": {"origin_choice": 2, "cell": {"a": 4.763, "c": 10.13}, "sites": [["Al", "4a", 0, 0.25, 0.125], ["Ta", "4b", 0, 0.25, 0.625], ["O", "16f", 0.1849, 0.0276, 0.7959]], "relaxed_in": "r²SCAN", "starting_structure": "a calculated one from the Open Quantum Materials Database"}, "values": {"conductivity_W_per_m_K": 4.7, "conductivity_by_axis_W_per_m_K": {"a": 5.0, "b": 5.0, "c": 4.2}, "isotopically_pure_conductivity_W_per_m_K": 4.7, "conductivity_in_100_nm_grains_W_per_m_K": 3.9, "conductivity_by_axis_within_one_100_nm_grain_W_per_m_K": {"a": 4.0, "b": 4.0, "c": 3.8}, "frequency_below_which_heat_is_carried_in_100_nm_grains_cm-1": {"50%": 97, "90%": 495}, "percent_of_heat_by_the_lowest_three_branches_in_100_nm_grains": 63, "lattice_thermal_diffusivity_mm2_per_s": 1.2, "isochoric_heat_capacity_MJ_per_m3_K": 3.86, "heat_carriers": {"median_free_path_nm": 10, "median_speed_km_per_s": 3.4, "median_lifetime_ps": 2.8, "percent_of_heat_capacity_that_carries_half_the_heat": 0.97}, "frequency_below_which_heat_is_carried_cm-1": {"50%": 80, "90%": 444}, "percent_of_heat_by_frequency_cm-1": {"0 to 100": 61, "100 to 200": 16, "200 to 300": 8, "300 to 400": 4, "400 to 500": 4, "500 to 600": 2, "600 to 700": 2, "over 700": 3}, "percent_of_heat_by_branch": {"1": 18, "2": 26, "3": 26, "4": 2, "5": 2, "6": 2, "7 to 36": 24}, "modes_that_carry_the_most_heat": [{"branch": 3, "at": "q = (1/9, 0, 0)", "equivalent_wavevectors": 4, "frequency_cm-1": 62, "speed_km_per_s": 7.7, "lifetime_ps": 19, "percent_of_heat": 10.2}, {"branch": 2, "at": "q = (1/9, 0, 1/5)", "equivalent_wavevectors": 8, "frequency_cm-1": 42, "speed_km_per_s": 4.2, "lifetime_ps": 15, "percent_of_heat": 3.9}, {"branch": 2, "at": "q = (1/9, 1/9, 0)", "equivalent_wavevectors": 4, "frequency_cm-1": 48, "speed_km_per_s": 4.8, "lifetime_ps": 20, "percent_of_heat": 3.5}, {"branch": 3, "at": "q = (1/9, 0, 1/5)", "equivalent_wavevectors": 8, "frequency_cm-1": 68, "speed_km_per_s": 6.5, "lifetime_ps": 5.5, "percent_of_heat": 3.4}, {"branch": 1, "at": "q = (1/9, 0, 0)", "equivalent_wavevectors": 4, "frequency_cm-1": 19, "speed_km_per_s": 3.6, "lifetime_ps": 18, "percent_of_heat": 2.1}, {"branch": 3, "at": "q = (0, 0, 1/5)", "equivalent_wavevectors": 2, "frequency_cm-1": 44, "speed_km_per_s": 6.6, "lifetime_ps": 12, "percent_of_heat": 1.9}, {"branch": 2, "at": "q = (1/9, 1/9, 1/5)", "equivalent_wavevectors": 8, "frequency_cm-1": 51, "speed_km_per_s": 3.8, "lifetime_ps": 9.3, "percent_of_heat": 1.8}, {"branch": 1, "at": "q = (1/9, 1/9, 1/5)", "equivalent_wavevectors": 8, "frequency_cm-1": 45, "speed_km_per_s": 3.7, "lifetime_ps": 9.3, "percent_of_heat": 1.7}], "heat_capacity_weighted_anharmonic_linewidth_percent_of_frequency": 3.7, "cubic_forces_at_classical_thermal_displacements_percent_of_harmonic": 16, "four_phonon_percent_of_heat_carrying_phonons_scattering": 5, "tunnelling_percent_of_conductivity": 17}, "ground_state": {"method": "r²SCAN", "program": "dft", "energy_above_hull_meV_per_atom": 58, "magnetic_order": "none"}, "notes_on_the_results": {"notes": ["The conductivity would be 4% higher without four-phonon scattering, and 1% lower in the relaxation-time approximation.", "Our own correction for the longest sound waves, which phono3py's mesh samples poorly, gives 11% of the conductivity.", "The grains' walls are taken to scatter every phonon. The conductivity in grains includes 0.83 W/(m K) of tunnelling, which was calculated again with the walls' scattering added to the modes' widths. The values by axis within one grain include tunnelling.", "Tunnelling isn't calculated again for the mean values without four-phonon scattering and with one isotope of each element, but is held at 0.83 W/(m K).", "By the fitted force constants, the lowest optical mode at Γ is 168 cm⁻¹, moving the atoms mostly perpendicular to c, with 92% of its kinetic energy on Ta; and the lowest mode of the waves that double the cell, at the zone-boundary point q = (0, 0, 1), is 66 cm⁻¹, moving the atoms mostly perpendicular to c, with 76% of its kinetic energy on Ta, 13% on O and 10% on Al. A mode can be low because its atoms are heavy, so these shares needn't show which atom is held most loosely.", "A separate calculation of its harmonic spectrum, by frozen waves, found no imaginary mode at its own wavevectors.", "The remaining notes are on the crystal's structure and ground state.", "The crystal's relaxation began in space group C2/c with 12 atoms in the primitive cell, and ended within 0.03 Å of the higher symmetry of space group I4_1/a.", "The crystal lies 58 meV per atom above another structure of this formula, a measured one (COD 9004254) in space group Pbcn."]}, "run_times": {"this_property": ["Drawing of randomly displaced supercells: 2 s on 4 vCPUs (AMD EPYC).", "r²SCAN single point, 34 runs (60 atoms): from 5 s (2×2×2 k-mesh) to 31 s (12 k-points) on 16 vCPUs, summing to 5.6 min.", "r²SCAN single point, 88 runs: from 11 s (36 atoms, 2×2×2 k-mesh) to 34 s (48 atoms, 12 k-points) on 4 vCPUs (Intel Xeon), summing to 29 min.", "r²SCAN DFPT permittivity and Born charges with their ground state (12 atoms, 75 k-points, further k-points of its own for the field's response): 12 s on 16 vCPUs (Intel Xeon).", "phono3py and FourPhonon, phonon Boltzmann transport with three-phonon scattering and randomly sampled four-phonon processes, after a fit of force constants to given forces (12 atoms, 810 three-phonon q-points): 5.2 min on 16 vCPUs (AMD EPYC).", "Together these used 4.9 vCPU-hours."]}}